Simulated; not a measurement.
{"formula": "GaP", "space_group": "F-43m", "property": "the elastic constants, and the bulk, shear and Young's moduli, in HSE06+D3", "method": {"name": "small strains in HSE06, starting from the crystal as relaxed in HSE06+D3", "program": "dft", "run_in": "HSE06+D3", "as_run": ["The DFT code strained the relaxed crystal in HSE06+D3. Its stresses are corrected for a coarse k-mesh by runs of r²SCAN+rVV10."], "in_general": "The crystal is relaxed in HSE06, with D3 dispersion if its ground state is in HSE06+D3 or has layers, chains or molecules, and strained slightly along each independent direction, in its magnetic order. Each cell's atoms are relaxed on a coarse k-mesh, and r²SCAN's change of stress on a fine one corrects for that, except in magnetic, correlated or nearly gapless insulators. The moduli are Hill's means at 0 K. The DFT code relaxes the crystal and each strained cell's atoms, and gives the stresses. Our own scripts combine them and fit the constants."}, "notes": ["The DFT code strained the relaxed crystal in HSE06+D3. Its stresses are corrected for a coarse k-mesh by runs of r²SCAN+rVV10."], "values": {"bulk_modulus_in_HSE06+D3_in_GPa": 95, "shear_modulus_in_HSE06+D3_in_GPa": 59, "Young's_modulus_in_HSE06+D3_in_GPa": 147}, "structure": {"cell": {"a": 5.405}, "sites": [["Ga", "4a", 0, 0, 0], ["P", "4c", 0.25, 0.25, 0.25]], "relaxed_in": "HSE06+D3", "starting_structure": "a measured one from the Crystallography Open Database"}, "notes_on_the_results": {"notes": ["Elastic constants in GPa (atoms relaxed under strains of about 1%): C₁₁ = 149, C₁₂ = 67.5, C₄₄ = 75.7.", "A polycrystal, by Hill's mean: bulk modulus 94.8 GPa, shear modulus 59.1 GPa, Young's modulus 147 GPa, Poisson's ratio 0.24.", "Held at the hybrid's lattice and not its own, and with its atoms relaxed, r²SCAN+rVV10 gives a bulk modulus of 97.0 GPa and a shear modulus of 58.6 GPa."]}, "run_times": {"this_calculation": ["r²SCAN+rVV10 relaxation in a fixed cell for the elastic constants, 3 runs (2 atoms, 432 k-points): from 2 s (1 step) to 9 s (3 steps) on 4 vCPUs (Intel Xeon), summing to 20 s.", "HSE06+D3 relaxation in a fixed cell for the elastic constants, 2 runs (2 atoms, 5×5×5 k-mesh, 1 step): 4 to 16 s each on 16 vCPUs (Intel Xeon).", "r²SCAN+rVV10 single point for the elastic constants, 4 runs (2 atoms): from 2 s (5×5×5 k-mesh) to 3 s (432 k-points) on 4 vCPUs (Intel Xeon), summing to 10 s.", "Together these used 7.3 vCPU-minutes."]}}